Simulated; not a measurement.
{"formula": "TaRh3Al2", "space_group": "P4/mmm", "property": "orbital make-up of the electronic states", "method": {"name": "r²SCAN, with Löwdin's projections of the states", "program": "our DFT code", "known_error": "In our tests on 61 crystals, our DFT code and VASP agreed within 0.05 eV on a centre and 1 point on a share nine times in ten, but another choice of orbitals often changes a share by 10 to 60% of itself, and typically moves a centre by 0.1 eV, or by 0.3 for an early metal's d and 0.7 for a metal's p."}, "notes": ["Our DFT code projects the states on free atoms' orbitals, made orthogonal by Löwdin's method, and our own script averages over energy, so counts and shares are approximate.", "A shell's centre is the mean energy of the middle 80% of its filled states, over all its element's atoms, and its marks are the means around their 10% and 90% points. Its count includes its share of the bonds, so a formally empty shell has one too.", "Energies are from the Fermi level, and states are counted down to −12 eV, or −17 for Ta 5d and Al 3p. A shell may have gaps between its marks, so its centre is a mean and needn't be a level. Weight in a distant band can pull a mark far out, and the centre too.", "Densities of states are of both spins, and are converged to about 5%, except beside narrow peaks and in dips. Those at the Fermi level are averaged over about 0.1 eV, so beside a steep edge they take in its tail.", "The rest of the states lies in shells that aren't named, such as most elements' outer s, or in no orbital, as between the atoms. Most metals' empty p shells aren't projected on, so their neighbours' counts and shares take in part of that weight.", "These states are calculated without spin–orbit coupling, which would split Ta 5d."], "values": {"filled_shells": {"Ta 5d": {"electrons_per_atom": 3.8, "centre_eV": -2.57, "lower_mark_eV": -5.1, "upper_mark_eV": -0.4}, "Rh 4d": {"electrons_per_atom": 8.4, "centre_eV": -3.18, "lower_mark_eV": -5.4, "upper_mark_eV": -1.4}, "Al 3p": {"electrons_per_atom": 2.1, "centre_eV": -4.34, "lower_mark_eV": -7.7, "upper_mark_eV": -1.2}}, "states_at_the_fermi_level_per_eV_per_atom": 0.29, "mean_states_per_eV_per_atom_in_ranges_from_the_fermi_level": {"−1.5 to 0 eV": 0.54, "−0.3 to 0 eV": 0.35, "0 to 0.3 eV": 0.27, "0 to 1.5 eV": 0.43}, "shares_at_the_fermi_level_percent": {"Ta 5d": 42, "Rh 4d": 40, "Al 3p": 10, "the rest": 8}, "states_at_the_fermi_level_per_eV_per_atom_of_its_element": {"Ta 5d": 0.74, "Rh 4d": 0.24, "Al 3p": 0.089}}, "structure": {"cell": {"a": 2.902, "c": 9.961}, "sites": [["Ta", "1a", 0, 0, 0], ["Rh", "1d", 0.5, 0.5, 0.5], ["Rh", "2h", 0.5, 0.5, 0.1914], ["Al", "2g", 0, 0, 0.3439]], "relaxed_in": "r²SCAN", "starting_structure": "a calculated one from the Open Quantum Materials Database"}, "ground_state": {"method": "r²SCAN", "program": "our DFT code", "energy_above_hull_meV_per_atom": 0, "magnetic_order": "none"}, "notes_on_the_results": {"notes": ["Within 1.5 eV of the Fermi level the density of states, per eV and atom and averaged over about 0.1 eV, is highest (0.84) at the lower end of that range. Within 1.5 eV of the Fermi level it is lowest (0.26) at +0.45 eV."]}, "run_times": {"this_property": ["Our DFT code, r²SCAN single point with density of states (6 atoms, 576 k-points, 3,703-point k-mesh for the density of states): 26 s on 4 vCPUs (AMD EPYC)."]}}